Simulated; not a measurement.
{"formula": "HgGa4As4S", "space_group": "R3m", "property": "surface energy and band edges", "of": {"face": "(0 1 -1 20)", "terminations": ["half a plane of S, with HgGa4As4 at 0.26 Å beneath it as cut", "half a plane of S, with HgGa4As4 at 1.77 Å beneath it as cut"]}, "method": {"name": "r²SCAN on a slab", "program": "dft"}, "notes": ["The cut leaves half of one plane on each side, and a face that ends in a whole plane can have very different values.", "The cut breaks 6.1 Ga–As (2.46 Å), 2.2 Hg–S (2.61 Å), 0.9 Hg–As (2.55 Å) and 0.4 Ga–S (2.28 Å) bonds per nm², for the two new faces together.", "The slab's two sides differ, so its energy and stress are their means, and any pair of numbers is in the order of the terminations.", "The slab is bare and stoichiometric. A learned potential (PET-OMat) chose its cut.", "The values leave out spin–orbit coupling."], "caution": "Some of these results are doubtful; see the notes after them.", "structure": {"cell": {"a": 4.024, "c": 49.834}, "sites": [["Hg", "3a", 0, 0, 0], ["Ga", "3a", 0, 0, 0.1982], ["Ga", "3a", 0, 0, 0.4004], ["Ga", "3a", 0, 0, 0.5968], ["Ga", "3a", 0, 0, 0.7993], ["As", "3a", 0, 0, 0.0511], ["As", "3a", 0, 0, 0.2475], ["As", "3a", 0, 0, 0.4497], ["As", "3a", 0, 0, 0.8486], ["S", "3a", 0, 0, 0.6426]], "relaxed_in": "r²SCAN", "starting_structure": "a calculated one, made by putting other elements into a structure from the Materials Project or the Crystallography Open Database and relaxing it with the learned potential PET-OMat", "slab": {"atoms": 180, "thickness_A": 18.2, "surface_cell": {"a": 8.05, "b": 28.56, "gamma": 90.0}}}, "values": {"mean_surface_energy_J_per_m2": null, "ionisation_energy_eV": null, "electron_affinity_eV": null}, "ground_state": {"method": "r²SCAN", "program": "dft", "energy_above_hull_meV_per_atom": 13, "magnetic_order": "none"}, "notes_on_the_results": {"notes": ["As cut, the slab has an electric field inside, from a polar cut or from charge that passes between its sides, and it wasn't relaxed. Another termination of this face needn't have one. Such a field tilts a slab's levels, and makes its energy depend on its thickness. So its figures are unreliable, and none is given as a value.", "The remaining notes are on the crystal's structure and ground state.", "Without spin–orbit coupling, a narrow gap in r²SCAN of a compound of Sb, Te, Hg or Tl can be too wide as well as too narrow."], "on_the_method": {"known_error": "None applies, since it gives no value."}}, "run_times": {"this_property": ["The learned potential PET-OMat, first guess at the structure, which DFT may not use (10 atoms): 11 s on 4 vCPUs (AMD EPYC).", "The learned potential PET-OMat, screening and relaxations of candidate slabs, 4 runs (at most 128 atoms): from 47 s (1 face) to 8.5 min (14 faces) on 16 vCPUs, summing to 12 min.", "r²SCAN relaxation in a fixed cell, 7 runs (cell with vacuum): from 39 s (20 atoms, 24 k-points, 5 steps) to 5.5 min (90 atoms, 8 k-points, 6 steps) on 16 vCPUs (AMD EPYC), summing to 17 min.", "r²SCAN single point, 28 runs: from 28 s (20 atoms, 68 k-points) to 8.5 min (90 atoms, 28 k-points, cell with vacuum) on 16 vCPUs (AMD EPYC), summing to 72 min.", "r²SCAN single point, 3 runs: from 34 s (10 atoms, 119 k-points) to 50 s (20 atoms, 15 k-points, cell with vacuum) on 4 vCPUs (AMD EPYC), summing to 2.2 min.", "r²SCAN single point (180 atoms, 14 k-points, cell with vacuum): 16 min on 32 vCPUs (Intel Xeon).", "r²SCAN single point with band energies, 2 runs (90 atoms, cell with vacuum): 5.1 min (7 k-points, bands at 15 k-points) and 6.5 min (10 k-points, bands at 17 k-points) on 16 vCPUs (AMD EPYC).", "r²SCAN single point with band energies (10 atoms, 100 k-points, bands at 1 k-point): 16 s on 4 vCPUs (AMD EPYC).", "HSE06 single point (10 atoms, 100 k-points): 29 s on 16 vCPUs (AMD EPYC).", "HSE06 single point, 2 runs (cell with vacuum): 8.7 min (20 atoms, 15 k-points) and 47 min (60 atoms, 3 k-points) on 16 vCPUs (AMD EPYC).", "HSE06 single point (60 atoms, 4 k-points, cell with vacuum): 37 min on 32 vCPUs (AMD EPYC).", "Together these used 74 vCPU-hours.", "These runs were for 7 cuts of its faces together."]}}